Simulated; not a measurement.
{"formula": "CuSnTeO6", "space_group": "C2/c", "property": "magnetic ground state among collinear orders", "method": {"name": "r²SCAN", "program": "dft", "known_error": "On insulators without a U in our tests, it told rightly whether a magnet has a net moment or is an antiferromagnet in 124 of 135, missed measured ordered moments by 0.4 μB on average, and gave an order to 9 of 22 that really have none. Its competing phases and elements may have used any of our builds. Put on one zero, their energies agreed within 0.13 meV per atom in nine of ten, but about one magnetic run in fifty ended in another state."}, "notes": ["The moments are spins alone, and a site's is that within a sphere whose radius is about 0.4 of its atom's shortest bond.", "A label such as O3 counts that element's sites, in the structure's order.", "The values with spin–orbit coupling rest on a further run, with no atom moved and the spins started along c. All the others leave it out."], "caution": "Some of these results are doubtful; see the notes after them.", "values": {"magnetic_order": "antiferromagnetic", "kind_of_order_is_decided_in_this_method": true, "net_moment_μB_per_formula_unit": 0.0, "site_moments_μB": {"Cu": [0.71, -0.71], "O3": [0.06, -0.06], "O1": [0.04, -0.04]}, "with_spin_orbit": {"sizes_of_spin_moments_μB": {"Cu": 0.71}}, "without_it_on_the_same_k_points": {"sizes_of_spin_moments_μB": {"Cu": 0.71}}, "list_of_orders_from_another_structure_or_filling": [{"order": "spins opposed in half of the Cu–Cu pairs at 4.42 Å and 2/3 at 5.21 Å", "energy_meV_per_magnetic_atom": -10.3}, {"order": "spins opposed in all of the Cu–Cu pairs at 4.42 Å and 2/3 at 5.21 Å", "energy_meV_per_magnetic_atom": -7.7}, {"order": "parallel spins", "energy_meV_per_magnetic_atom": 0}, {"order": "spins opposed in none of the Cu–Cu pairs at 4.42 Å and 2/3 at 5.21 Å", "energy_meV_per_magnetic_atom": 1.1}, {"order": "the ground state's order (spins opposed in half of the Cu–Cu pairs at 4.42 Å and 1/3 at 5.21 Å)", "energy_meV_per_magnetic_atom": 12.7}]}, "structure": {"cell": {"a": 5.086, "b": 9.291, "c": 9.004, "beta": 90.58}, "sites": [["Cu", "4a", 0, 0, 0], ["Sn", "4e", 0, 0.3067, 0.25], ["Te", "4e", 0, 0.6348, 0.25], ["O", "8f", 0.1587, 0.4816, 0.3661], ["O", "8f", 0.1665, 0.2183, 0.8652], ["O", "8f", 0.1846, 0.1426, 0.3735]], "relaxed_in": "r²SCAN", "starting_structure": "a calculated one from the Alexandria database"}, "ground_state": {"method": "r²SCAN", "program": "dft", "energy_above_hull_meV_per_atom": 82}, "notes_on_the_results": {"notes": ["By their coarse meshes of k-points, the list's energies can be several meV off.", "The runs in the list of orders had another structure, spin state or filling of the orbitals than the ground state, so their energies don't measure the coupling of its spins.", "The crystal's relaxation began in space group P-31c with 18 atoms in the primitive cell, and didn't keep that symmetry.", "Spins are opposed in half of the Cu–Cu pairs at 4.50 Å and in half at 5.09 Å.", "This is the lowest state found from 14 collinear starts. The list's distances and energies, per Cu, are from rougher runs with fewer k-points, on the structure to which parallel spins first relaxed. With the two compared states relaxed and with the full k-points, this state lies 6.6 meV per Cu below parallel spins. The order that is lowest in the list ends 4.9 meV per Cu above this one. The list leaves out further states, from −3.9 up. In the list, the states at 0 and +12.7 are metals.", "This order ends lower than in the list, after a relaxation that strains the crystal by up to 2.9% and shifts atoms by up to 0.36 Å.", "Parallel spins gain 218 meV per Cu on leaving the crystal's symmetry, under which the electrons share a degenerate level's orbitals equally. That comes from filling some of those orbitals rather than others, together with the distortion, and mostly from the filling if the atoms hardly move. The comparison of the orders allows for it.", "Without a U, the gap in r²SCAN of a compound with moments on an open d shell can be several times too narrow."]}}